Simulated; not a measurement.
{"formula": "TiSe2", "space_group": "P-3m1", "property": "relaxed structure and ground state", "method": {"name": "r²SCAN", "program": "dft", "in_general": "The crystal is relaxed with density functional theory in a plane-wave PAW code, using r²SCAN, a meta-GGA functional, with spin. DFT starts from a learned potential's guess (PET-MAD or PET-OMat) where that lies near the starting structure, and from the starting structure too where the guess goes far. A few collinear magnetic orders are tried wherever a moment survives, and the relaxation keeps the starting symmetry unless such an order lowers it. All this is at 0 K, for perfectly ordered crystals, without zero-point energy, spin–orbit coupling, a Hubbard U or long-range dispersion forces."}, "structure": {"cell": {"a": 3.562, "c": 6.311}, "sites": [["Ti", "1a", 0, 0, 0], ["Se", "2d", "1/3", "2/3", 0.2403]], "relaxed_in": "r²SCAN", "starting_structure": "a measured one from the Crystallography Open Database", "before_relaxation": {"space_group": "P-3m1", "cell": {"a": 3.548, "c": 5.998}, "sites": [["Ti", "1a", 0, 0, 0], ["Se", "2d", "1/3", "2/3", 0.25]]}}, "values": {"volume_Å3_per_atom": 23.12, "density_g_per_cm3": 4.93, "formation_energy_eV_per_atom": -1.297, "cohesive_energy_eV_per_atom": 4.54, "band_gap_eV": 0.0, "magnetic_order": "none"}, "measured": ["Measured at an unlisted temperature: a = 3.548 Å and c = 5.998 Å (Angewandte Chemie (German Edition) 60, 68, 1948; COD 1537860). The relaxed volume is 6.0% larger. In the measured cell, the relaxed fractional coordinates put every atom within 0.06 Å of its measured place."], "notes_on_the_results": {"notes": ["Relaxed TiSe₂: space group P-3m1, 3 atoms in the primitive cell, 23.12 Å³ per atom, 4.93 g/cm³", "Neighbours: Ti has 6 Se at 2.56 Å [TiSe₆ octahedron]. Se has 3 Ti at 2.56 Å. The shortest Ti–Ti distance is 3.56 Å.", "The strongest bonds, judged by their lengths, form layers, and the shortest contact between those is Se–Se at 3.87 Å.", "Formation energy: −1.297 eV per atom, from ω-Ti (space group P6/mmm, lower in r²SCAN than its usual form) and trigonal Se (space group P3_121).", "Magnetism: no moments. No lower state came from starting with parallel spins.", "Band gap (r²SCAN): none, as the valence and conduction bands overlap, by at least 0.28 eV. The density of states at the Fermi level, averaged over about 0.1 eV, is 0.15 per eV per atom."]}, "run_times": {"this_calculation": ["r²SCAN single point, 4 runs (3 atoms): from 4 s (576 k-points, light settings) to 13 s (576 k-points, spin-polarised, light settings) on 4 vCPUs, summing to 32 s.", "r²SCAN relaxation (3 atoms, 648 k-points, 7 steps): 20 s on 4 vCPUs (AMD EPYC).", "r²SCAN relaxation (3 atoms, 3,600 k-points, 6 steps): 50 s on 16 vCPUs (AMD EPYC).", "r²SCAN single point with band energies, 2 runs (3 atoms, 847 k-points): 4 s (bands at 27 k-points) and 7 s (bands at 375 k-points) on 4 vCPUs (AMD EPYC).", "r²SCAN single point with band energies (3 atoms, 847 k-points, bands at 1,120 k-points): 7 s on 16 vCPUs (Intel Xeon).", "Together these used 19 vCPU-minutes."]}}